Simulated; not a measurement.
{"material": "I4/mcm FeSn₂(110) on Fd-3m YRh₂(111)", "family": "joints between two conductors", "design": {"substrate": "YRh2", "film": "FeSn2", "fit": 1}, "method": "One abrupt interface between two stoichiometric slabs in vacuum, at 0 K, with the film strained to the substrate. Indices are on the axes of each space group's standard setting. Each crystal was relaxed beforehand in r²SCAN+rVV10 in VASP. The learned potential PET-MAD ranked its faces and endings, and with D3 chose the arrangement, and but for magnetic metals and some other magnets set the film's thinning and inner displacements and each slab's far face, which DFT holds as they are. r²SCAN+rVV10 in our DFT code (PAW, 480 eV, dipole correction) relaxed up to 6 Å on each side of the interface, and the same atoms of each slab alone, for up to three pairs of endings. The values are those of the pair with the highest work of separation less the cost of its two cuts, which is the potential's less what the bare slabs gain in DFT.", "check_against_measurements": {"summary": "The works were compared with published values for 30 pairs. The 6 pairs of solid elements, whose values rest on estimated surface energies, were 0.27 J/m² off (root mean square), but the 24 of a metal on a carbide, nitride or boride, mostly measured as liquid drops and then raised by 28% (the median by which the solid metals' calculated surface energies exceed their liquids' measured surface tensions), were 1.3 J/m² too high on average, and their differences hardly beat predicting none (1.15 against 1.26 J/m²). The work functions of 41 faces, nearly all of elements, were 0.31 eV off, and 0.11 eV too low on average. Works between other compounds, and the distance, are unchecked. About a fifth of the library was added after this comparison: most of its magnets, ordered alloys and semimetals, every crystal of over 24 atoms, and those with Pr, Nd or a noble gas.", "properties": {"work of separation": {"bar": "missed, with an error in a change of 1.18 J/m², against a bar of 0.45 and 1.44 for predicting no change", "least_change_taken_as_resolved": "1.45 J/m²"}, "contact potential": {"bar": "missed, with an error in a change of 0.41 eV, against a bar of 0.30 and 0.82 for predicting no change", "least_change_taken_as_resolved": "0.45 eV"}}}, "warnings": ["r²SCAN often makes a magnetic metal's moments too large, as it may FeSn₂'s.", "Nothing tests how far the two crystals would react in time, or whether this interface could be grown. Other faces, endings or oxygen contents can give very different values."], "substrate": {"formula": "YRh2", "space_group": "Fd-3m", "lattice_lengths_A": [7.482, 7.482, 7.482], "face": "(111)", "cells_in_the_ending": 1, "outer_planes_before_relaxing": "Rh, Y at 0.5 Å, Rh₃ at 2.2 Å", "on_the_relaxed_bare_face": "each element's outermost atom lies at a depth of 0.0 Å for Rh and 0.4 Å for Y", "bare_work_function_eV": 3.38}, "film": {"formula": "FeSn2", "space_group": "I4/mcm", "lattice_lengths_A": [6.555, 6.555, 5.298], "face": "(110)", "cells_in_the_ending": 1, "outer_planes_before_relaxing": "Sn₂, Fe₄ at 0.8 Å, Sn₂ at 1.6 Å", "on_the_relaxed_bare_face": "each element's outermost atom lies at a depth of 0.0 Å for Sn and 1.0 Å for Fe", "space_group_note": "The group is that without the spins. The cell was relaxed in a magnetic order of lower symmetry.", "note": "The lattice lengths are the unstrained crystal's, and the bare levels the strained film's.", "bare_work_function_eV": 4.51}, "fit": "1 cell of FeSn₂(110) on 2 of YRh₂(111), with [001] along [10-1], in 48.5 Å² and 72 atoms; the film is strained by −0.1% and −1.1% in the plane and +0.7% along its normal", "values": {"work_of_separation_J_per_m2": 3.45, "shortest_distance_across_A": 2.47, "contact_potential_eV": 1.14}, "standard_errors": {}, "definitions": {"work_of_separation_J_per_m2": "The energy to part the interface into two relaxed slabs, with the film still strained.", "shortest_distance_across_A": "The shortest distance between an atom of the substrate and one of the film.", "contact_potential_eV": "The film's work function less the substrate's, on the bare faces that join."}, "search": ["the learned potential PET-MAD, with D3's dispersion, relaxed 72 placings of 9 pairs of endings, and has a work of separation of 3.77 J/m² for this one", "YRh₂ ends, before relaxing and in one cell of its face, in Rh, Y at 0.5 Å, Rh₃ at 2.2 Å", "FeSn₂ ends, before relaxing and in one cell of its face, in Sn₂, Fe₄ at 0.8 Å, Sn₂ at 1.6 Å", "the potential has no spin, and was given Cr in place of Fe", "in the search, magnetic FeSn₂ kept its bulk's structure throughout"], "other_endings": ["in the same DFT with YRh₂ ending in Y, Rh at 0.5 Å, Y at 1.1 Å, Rh₃ at 2.7 Å, which ranks 0.51 J/m² behind: contact potential +0.86 eV and work of separation 3.01 J/m², with a bare work function of 3.65 eV for YRh₂ and Sn–Rh nearest across (its joined cell's furthest atom, of Sn, moved 0.19 Å)", "in the same DFT with FeSn₂ ending in Sn₂, Sn₂ at 1.5 Å, Fe₄ at 2.3 Å (the cut goes through a plane of Sn₄, and leaves it partly filled, with Sn₂), which ranks 0.69 J/m² behind: contact potential +1.14 eV and work of separation 2.83 J/m², with a bare work function of 4.51 eV for FeSn₂ and Fe–Rh nearest across (its joined cell's furthest atom, of Rh, moved 2.75 Å; less sure, for a rearranged joined cell)"], "bonding": "shortest distance across 2.47 Å (Fe–Rh, the film's atom first); contacts within 1.17 times their covalent radii and 0.7 Å of both atoms' shortest: Fe–Rh 8.3 per nm² at 2.47–2.48 Å, Sn–Rh 28.9 per nm² at 2.87–3.16 Å, Fe–Y 8.3 per nm² at 3.05 Å, Sn–Y 16.5 per nm² at 3.19–3.37 Å", "magnetism": ["bulk FeSn₂ is antiferromagnetic, with 2.4 µB on Fe, which came lowest from 7 collinear starts in VASP's r²SCAN before it was relaxed, by 20 meV for each magnetic atom; longer and non-collinear orders weren't tried, and the real crystal's may differ", "in our DFT code's spheres, which differ from VASP's, its magnetic atoms nearest the interface have 2.7 µB on Fe, against 2.7 µB on Fe at the bare face; inside the slab they have 2.5 µB on Fe", "FeSn₂'s cells are counted as magnetic ones, and its slab's moments needn't cancel", "with spins started as in the bulk, the joined cell has 0.0 µB, and its parts 0.0"], "moments_of_the_structures_atoms_bohr_magnetons": [0.0, 0.0, 0.0, -0.0, 0.0, -0.0, -0.0, -0.01, -0.01, -0.0, -0.0, -0.04, -0.0, -0.01, -0.01, 0.04, -0.03, -0.38, -0.0, -0.0, -0.0, 0.0, -0.0, 0.0, 0.0, 0.01, 0.01, 0.0, 0.0, 0.04, 0.0, 0.01, 0.01, -0.04, 0.03, 0.38, 0.04, 0.04, -0.04, -0.04, 0.0, -0.0, 2.54, 2.54, -2.54, -2.54, 0.0, -0.0, 0.0, 0.0, -0.0, -0.0, 0.0, -0.0, 2.47, 2.47, -2.47, -2.47, 0.01, -0.01, -0.0, -0.01, 0.0, 0.01, 0.0, -0.0, 2.69, 2.68, -2.68, -2.68, -0.02, 0.02], "structure": {"cell_A": [[5.29, 0.0, 0.0], [0.0, 9.163, 0.0], [0.0, 0.0, 40.32]], "symbols": "Y Rh Rh Rh Y Rh Y Rh Rh Rh Y Rh Y Rh Rh Rh Y Rh Y Rh Rh Rh Y Rh Y Rh Rh Rh Y Rh Y Rh Rh Rh Y Rh Sn Sn Sn Sn Sn Sn Fe Fe Fe Fe Sn Sn Sn Sn Sn Sn Sn Sn Fe Fe Fe Fe Sn Sn Sn Sn Sn Sn Sn Sn Fe Fe Fe Fe Sn Sn", "substrate_atoms": 36, "positions_from_the_learned_potential_A": [[0.02, 3.05, 7.29], [4.0, 0.75, 8.68], [1.31, 0.74, 8.67], [2.65, 3.08, 8.68], [0.0, 3.06, 10.41], [2.65, 1.53, 10.76], [5.29, 0.0, 11.36], [1.32, 2.29, 12.98], [3.97, 2.29, 12.98], [2.65, 0.0, 12.98], [0.0, 0.02, 14.62], [0.0, 3.04, 15.14], [2.65, 1.55, 15.67], [3.97, 3.88, 17.26], [1.32, 3.88, 17.25], [0.01, 1.61, 17.38], [2.65, 1.65, 18.9], [2.65, 4.69, 19.49], [2.66, 7.64, 7.29], [1.35, 5.33, 8.68], [3.95, 5.33, 8.67], [0.01, 7.66, 8.68], [2.65, 7.64, 10.41], [5.29, 6.11, 10.76], [2.64, 4.58, 11.36], [3.97, 6.87, 12.98], [1.32, 6.87, 12.98], [0.0, 4.58, 12.98], [2.65, 4.6, 14.62], [2.65, 7.62, 15.14], [0.01, 6.14, 15.67], [1.33, 8.46, 17.26], [3.97, 8.46, 17.25], [2.65, 6.19, 17.38], [0.0, 6.23, 18.9], [0.0, 0.11, 19.49], [2.64, 6.08, 33.03], [5.29, 4.45, 33.03], [5.29, 1.5, 33.03], [2.64, 9.03, 33.03], [5.29, 7.56, 31.53], [2.64, 2.97, 31.53], [1.32, 0.68, 30.7], [3.97, 0.68, 30.7], [3.97, 5.26, 30.7], [1.32, 5.26, 30.7], [2.64, 7.56, 29.87], [5.29, 2.97, 29.87], [2.64, 1.5, 28.37], [5.29, 9.03, 28.37], [5.29, 6.08, 28.37], [2.64, 4.45, 28.37], [5.29, 2.97, 26.86], [2.64, 7.56, 26.86], [1.32, 5.26, 26.03], [3.97, 5.26, 26.03], [3.97, 0.68, 26.03], [1.32, 0.68, 26.03], [2.64, 2.97, 25.2], [5.29, 7.56, 25.2], [2.64, 6.08, 23.7], [5.29, 4.45, 23.7], [5.29, 1.5, 23.7], [2.64, 9.03, 23.7], [5.29, 7.56, 22.19], [2.64, 2.97, 22.19], [1.32, 0.68, 21.36], [3.97, 0.68, 21.36], [3.97, 5.26, 21.36], [1.32, 5.26, 21.36], [2.64, 7.56, 20.54], [5.29, 2.97, 20.54]], "relaxed_positions_A": [[0.02, 3.05, 7.29], [4.0, 0.75, 8.68], [1.31, 0.74, 8.67], [2.65, 3.08, 8.68], [0.0, 3.06, 10.41], [2.65, 1.53, 10.76], [5.29, 0.0, 11.36], [1.32, 2.29, 12.98], [3.97, 2.29, 12.98], [2.65, 0.0, 12.98], [0.0, 0.01, 14.62], [-0.0, 3.03, 15.12], [2.65, 1.54, 15.66], [3.98, 3.87, 17.25], [1.32, 3.87, 17.25], [0.0, 1.6, 17.36], [2.65, 1.6, 18.86], [2.64, 4.57, 19.51], [2.66, 7.64, 7.29], [1.35, 5.33, 8.68], [3.95, 5.33, 8.67], [0.01, 7.66, 8.68], [2.65, 7.64, 10.41], [5.29, 6.11, 10.76], [2.64, 4.58, 11.36], [3.97, 6.87, 12.98], [1.32, 6.87, 12.98], [0.0, 4.58, 12.98], [2.65, 4.59, 14.62], [2.64, 7.62, 15.12], [0.0, 6.12, 15.66], [1.33, 8.46, 17.25], [3.97, 8.46, 17.25], [2.65, 6.18, 17.36], [0.0, 6.18, 18.86], [-0.0, -0.01, 19.51], [2.65, 6.1, 33.02], [5.29, 4.47, 33.02], [5.29, 1.52, 33.02], [2.65, 9.06, 33.02], [5.29, 7.58, 31.51], [2.65, 3.0, 31.51], [1.32, 0.71, 30.68], [3.97, 0.71, 30.68], [3.97, 5.29, 30.68], [1.32, 5.29, 30.68], [2.65, 7.58, 29.85], [5.29, 3.0, 29.85], [2.65, 1.52, 28.35], [5.29, 9.06, 28.35], [5.29, 6.1, 28.35], [2.65, 4.47, 28.35], [5.29, 3.0, 26.84], [2.65, 7.58, 26.84], [1.32, 5.29, 26.02], [3.97, 5.29, 26.02], [3.97, 0.71, 26.02], [1.32, 0.71, 26.02], [2.65, 2.99, 25.16], [5.29, 7.58, 25.16], [2.65, 6.13, 23.7], [5.29, 4.45, 23.69], [5.29, 1.55, 23.7], [2.65, 9.03, 23.7], [5.29, 7.59, 21.92], [2.65, 3.01, 21.92], [1.33, 0.71, 21.47], [3.96, 0.71, 21.47], [3.98, 5.29, 21.47], [1.31, 5.29, 21.47], [2.65, 7.72, 19.83], [5.29, 3.14, 19.83]], "largest_force_eV_per_A": 0.062}, "run_times": ["structure search with the learned potential PET-MAD and D3 (72 atoms): 201 s on 16 vCPUs (AMD EPYC).", "r²SCAN+rVV10 relaxation of a slab in our DFT code, 7 runs (36 to 72 atoms): 48 to 2,293 s each on 16 vCPUs (AMD EPYC, Intel Xeon).", "r²SCAN+rVV10 single point of a slab in our DFT code, 3 runs (72 atoms): 141 to 220 s each on 60 vCPUs (AMD EPYC, Intel Xeon).", "r²SCAN+rVV10 relaxation of a slab in our DFT code (36 atoms): 193 s on 16 vCPUs (Intel Xeon).", "r²SCAN+rVV10 single point of a slab in our DFT code (36 atoms): 204 s on 16 vCPUs (Intel Xeon).", "r²SCAN+rVV10 single point of a slab in our DFT code, 3 runs (36 atoms): 32 to 185 s each on 16 vCPUs (AMD EPYC, Intel Xeon)."]}